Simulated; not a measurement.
{"formula": "ZnTiSiO5", "space_group": "Cc", "property": "electronic permittivity and Born charges", "method": {"name": "HSE06 perturbation theory, with the ions held, on the structure from r²SCAN", "program": "dft", "known_error": "In our tests of HSE06 on 19 crystals without moments, the electronic permittivity was typically 2% from the measured one, and at worst 35% too low."}, "notes": ["The indices and the reflectance, at normal incidence, hold well below the gap and above the vibrations, and the polarisability is by Clausius and Mossotti's relation. A single permittivity is a mean over directions, and the single index and the reflectance follow from the mean electronic permittivity. The principal indices are listed lowest first, and the birefringence is their spread.", "Tensors have x along a and y in the plane of a and b, and a Born tensor is that of the atom at its site's listed position, with a row for each direction of the field. An element's sites are numbered in the structure's order.", "The structure's stability wasn't tested in HSE06.", "The remaining notes are on the crystal's structure and ground state.", "In a wide-gap oxide of Ti, V, Nb, Ta, Mo or W, the gap in r²SCAN is typically 0 to 15% below the measured edge of absorption, by our tests."], "values": {"electronic_permittivity": 3.59, "refractive_index": 1.89, "principal_refractive_indices": [1.864, 1.884, 1.934], "birefringence": 0.07, "reflectance_below_the_gap": 0.095, "electronic_polarisability_Å3_per_formula_unit": 10.4, "electronic_permittivity_tensor": [[3.59, 0, -0.13], [0, 3.55, 0], [-0.13, 0, 3.63]], "born_charges_e": [{"site": "Zn", "mean": 2.15, "tensor": [[2.18, 0.14, -0.21], [0.49, 2.38, 0.08], [0, 0.22, 1.89]]}, {"site": "Ti", "mean": 5.26, "tensor": [[5.31, -0.37, -0.67], [0.02, 4.74, 0.09], [-0.43, 0.5, 5.74]]}, {"site": "Si", "mean": 3.82, "tensor": [[3.9, -0.29, 0.59], [0.07, 4.03, 0.28], [-0.18, 0.05, 3.52]]}, {"site": "O1", "mean": -2.23, "tensor": [[-1.76, 0.38, 0.68], [0.15, -3.01, -0.71], [0.64, -0.55, -1.92]]}, {"site": "O2", "mean": -2.49, "tensor": [[-1.79, 0.15, 1.38], [0.01, -1.72, -0.25], [1.3, -0.56, -3.96]]}, {"site": "O3", "mean": -2.14, "tensor": [[-1.93, -0.11, 0.16], [-0.19, -2.56, 0.88], [0.22, 1.08, -1.92]]}, {"site": "O4", "mean": -2.24, "tensor": [[-3.41, 0.68, -1.08], [0.74, -1.62, 0.41], [-0.87, 0.39, -1.68]]}, {"site": "O5", "mean": -2.14, "tensor": [[-2.51, 0.47, -0.86], [0.51, -2.25, 0.52], [-0.68, 0.45, -1.67]]}]}, "structure": {"cell": {"a": 7.099, "b": 8.088, "c": 7.268, "beta": 115.95}, "sites": [["Zn", "4a", 0, 0.2072, 0], ["Ti", "4a", 0.1207, 0.4926, 0.3513], ["Si", "4a", 0.1398, 0.154, 0.6275], ["O", "4a", 0.0749, 0.2723, 0.773], ["O", "4a", 0.1373, 0.4114, 0.1265], ["O", "4a", 0.2091, 0.2741, 0.4873], ["O", "4a", 0.3397, 0.0425, 0.7721], ["O", "4a", 0.4517, 0.4715, 0.9916]], "relaxed_in": "r²SCAN", "starting_structure": "a calculated one from the Alexandria database"}, "ground_state": {"method": "r²SCAN", "program": "dft", "energy_above_hull_meV_per_atom": 52, "magnetic_order": "none"}, "run_times": {"this_property": ["HSE06 single point (16 atoms, 16 k-points): 25 s on 16 vCPUs (Intel Xeon).", "HSE06 DFPT permittivity and Born charges with their ground state (16 atoms, 16 k-points, further k-points of its own for the field's response): 37 s on 16 vCPUs (AMD EPYC).", "Together these used 17 vCPU-minutes."]}}